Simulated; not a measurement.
{"formula": "Y2NBr2Cl", "space_group": "C2/m", "property": "lattice thermal conductivity", "of": {"temperature_K": 300}, "method": {"name": "the phonons' Boltzmann equation with three-phonon, four-phonon and isotope scattering, and wave-like tunnelling between branches, on forces from r²SCAN+rVV10", "program": "The DFT code, phono3py 4.13 and FourPhonon 1.3, with our own scripts for the force constants", "known_error": "In our test of r²SCAN near 300 K on 44 crystals that are bonded in three dimensions, it lay typically 13% above single crystals' measured values and 50% above polycrystals', and one in ten was off by a factor of 2."}, "notes": ["Br and Cl are ordered here on sites with like surroundings, over which a real sample may mix them at random. The conductivity is the ordered model's. Scattering by disorder is left out, so the disordered alloy's may be several times lower, above all where it mixes unlike masses.", "The conductivity is a mean over directions, for the perfect lattice as it is at 0 K, whether or not that survives to this temperature.", "The force constants were fitted to the forces in 118 randomly displaced supercells, with Born charges found by perturbation theory with r²SCAN.", "The strongest bonds set the cubic forces' share, which says little of a loosely held atom.", "The carriers' medians are weighted by the heat that each mode carries, and that of the free path needn't be the product of the other two. These medians follow whichever modes still carry the heat, so more scattering can raise them.", "The carriers' speed along a direction is only its part that way, and the figures that name no direction are of the mean.", "Branches are counted from the lowest at each wavevector.", "The phonons' mesh has 510 wavevectors, and a listed mode's share of the heat is that of all its equivalent wavevectors together. The modes nearest Γ also stand for the longer waves that the mesh misses, so their shares, and those of the lowest frequencies, depend on the mesh.", "Tunnelling between branches is in the conductivity, and is left out of the shares of the heat and of the medians.", "An element's sites are numbered in the order in which the structure lists them.", "Wavevectors q are in the reciprocal axes of the conventional cell.", "The remaining notes are on the crystal's structure and ground state.", "The gap of a halide in r²SCAN+rVV10 is typically 25 to 35% too narrow, by our tests."], "caution": "The crystal's structure or ground state is in some doubt; see the notes after the results.", "structure": {"cell": {"a": 15.981, "b": 3.851, "c": 10.578, "beta": 118.97}, "sites": [["Y", "4i", 0.0862, 0, 0.4533], ["Y", "4i", 0.367, 0, 0.2128], ["N", "4i", 0.0733, 0, 0.6551], ["Br", "4i", 0.16, 0, 0.0224], ["Br", "4i", 0.4441, 0, 0.7674], ["Cl", "4i", 0.2811, 0, 0.3931]], "relaxed_in": "r²SCAN+rVV10", "starting_structure": "a calculated one from the Open Quantum Materials Database"}, "values": {"conductivity_W_per_m_K": 3.8, "conductivity_by_axis_W_per_m_K": {"a": 1.4, "b": 6.9, "c": 2.2}, "principal_conductivities_W_per_m_K": [1.1, 3.4, 6.9], "isotopically_pure_conductivity_W_per_m_K": 3.8, "conductivity_in_100_nm_grains_W_per_m_K": 2.8, "conductivity_by_axis_within_one_100_nm_grain_W_per_m_K": {"a": 0.93, "b": 5.2, "c": 1.5}, "frequency_below_which_heat_is_carried_in_100_nm_grains_cm-1": {"50%": 60, "90%": 178}, "percent_of_heat_by_the_lowest_three_branches_in_100_nm_grains": 61, "lattice_thermal_diffusivity_mm2_per_s": 2.4, "isochoric_heat_capacity_MJ_per_m3_K": 1.57, "heat_carriers": {"median_free_path_nm": 25, "median_speed_km_per_s": 2.1, "median_lifetime_ps": 12, "percent_of_heat_capacity_that_carries_half_the_heat": 2.1}, "heat_carriers_along_the_best_direction": {"median_speed_km_per_s": 1.9, "median_lifetime_ps": 9.9, "percent_of_heat_capacity_that_carries_half_the_heat": 2.3}, "heat_carriers_along_the_worst_direction": {"median_speed_km_per_s": 1.2, "median_lifetime_ps": 23, "percent_of_heat_capacity_that_carries_half_the_heat": 0.29}, "frequency_below_which_heat_is_carried_cm-1": {"50%": 49, "90%": 145}, "percent_of_heat_by_frequency_cm-1": {"0 to 25": 17, "25 to 50": 34, "50 to 75": 22, "75 to 100": 10, "100 to 125": 5, "125 to 150": 3, "150 to 175": 2, "175 to 200": 1, "200 to 225": 1, "225 to 250": 1, "over 250": 5}, "percent_of_heat_by_branch": {"1": 20, "2": 26, "3": 24, "4": 6, "5": 3, "6": 2, "7 to 36": 18}, "modes_that_carry_the_most_heat": [{"branch": 3, "at": "q = (0, 1/17, 0)", "equivalent_wavevectors": 2, "frequency_cm-1": 24, "speed_km_per_s": 4.6, "lifetime_ps": 59, "percent_of_heat": 2.6}, {"branch": 2, "at": "q = (0, 1/17, 1/5)", "equivalent_wavevectors": 4, "frequency_cm-1": 25, "speed_km_per_s": 3.1, "lifetime_ps": 51, "percent_of_heat": 2.6}, {"branch": 3, "at": "q = (0, 0, 1/5)", "equivalent_wavevectors": 2, "frequency_cm-1": 34, "speed_km_per_s": 4.6, "lifetime_ps": 28, "percent_of_heat": 1.9}, {"branch": 3, "at": "q = (1/3, 1/17, −1/5)", "equivalent_wavevectors": 4, "frequency_cm-1": 32, "speed_km_per_s": 3.7, "lifetime_ps": 27, "percent_of_heat": 1.9}, {"branch": 3, "at": "q = (0, 1/17, 1/5)", "equivalent_wavevectors": 4, "frequency_cm-1": 37, "speed_km_per_s": 4.0, "lifetime_ps": 21, "percent_of_heat": 1.8}, {"branch": 3, "at": "q = (1/3, 0, 0)", "equivalent_wavevectors": 2, "frequency_cm-1": 31, "speed_km_per_s": 4.4, "lifetime_ps": 25, "percent_of_heat": 1.7}, {"branch": 2, "at": "q = (1/3, 1/17, 0)", "equivalent_wavevectors": 4, "frequency_cm-1": 26, "speed_km_per_s": 2.8, "lifetime_ps": 38, "percent_of_heat": 1.5}, {"branch": 2, "at": "q = (0, 1/17, 0)", "equivalent_wavevectors": 2, "frequency_cm-1": 12, "speed_km_per_s": 2.4, "lifetime_ps": 110, "percent_of_heat": 1.4}], "heat_capacity_weighted_anharmonic_linewidth_percent_of_frequency": 1.5, "cubic_forces_at_classical_thermal_displacements_percent_of_harmonic": 16, "four_phonon_percent_of_heat_carrying_phonons_scattering": 5, "tunnelling_percent_of_conductivity": 4}, "ground_state": {"method": "r²SCAN+rVV10", "program": "dft", "energy_above_hull_meV_per_atom": 0, "magnetic_order": "none"}, "notes_on_the_results": {"notes": ["The direction of the lowest principal value lies 18° from a.", "The conductivity would be 6% higher without four-phonon scattering, and 4% lower in the relaxation-time approximation.", "Our own correction for the longest sound waves, which phono3py's mesh samples poorly, gives 10% of the conductivity.", "The grains' walls are taken to scatter every phonon. The conductivity in grains includes 0.15 W/(m K) of tunnelling, which was calculated again with the walls' scattering added to the modes' widths. The values by axis within one grain include tunnelling.", "Tunnelling isn't calculated again for the mean values without four-phonon scattering and with one isotope of each element, but is held at 0.14 W/(m K).", "By the fitted force constants, the lowest optical mode at Γ is 72 cm⁻¹, moving the atoms mostly along b, with 83% of its kinetic energy on Br (75% on Br1) and 11% on Y (11% on Y1); and the lowest mode of the waves that double the cell, at q = (0, 0, 1/2), is 26 cm⁻¹, moving the atoms mostly along b, with 52% of its kinetic energy on Y (30% on Y1 and 23% on Y2), 31% on Br (25% on Br2) and 13% on Cl. Under 40 cm⁻¹ the fit can be off by tens of cm⁻¹, and can hide a weak instability. A mode can be low because its atoms are heavy, so these shares needn't show which atom is held most loosely.", "A separate calculation of its harmonic spectrum, by frozen waves, found no imaginary mode at its own wavevectors.", "The remaining notes are on the crystal's structure and ground state.", "The crystal's strongest bonds, judged by their lengths, formed layers before its relaxation, and now form a three-dimensional network."]}, "run_times": {"this_property": ["Drawing of randomly displaced supercells: 2 s on 4 vCPUs (AMD EPYC).", "r²SCAN+rVV10 single point, 122 runs: from 9 s (36 atoms, 2×2×2 k-mesh) to 35 s (60 atoms, 8 k-points) on 16 vCPUs, summing to 32 min.", "r²SCAN DFPT permittivity and Born charges with their ground state (12 atoms, 60 k-points, further k-points of its own for the field's response): 21 s on 16 vCPUs (Intel Xeon).", "phono3py and FourPhonon, phonon Boltzmann transport with three-phonon scattering and randomly sampled four-phonon processes, after a fit of force constants to given forces (12 atoms, 510 three-phonon q-points): 3.2 min on 16 vCPUs (AMD EPYC).", "Together these used 9.6 vCPU-hours."]}}